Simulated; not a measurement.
{"formula": "PdCu2Zn6", "space_group": "P-62m", "property": "plasma frequency and Fermi velocity", "method": {"name": "r²SCAN", "program": "The DFT code and BoltzTraP2 26.3.1", "known_error": "In our tests on 28 metals, its plasma frequencies missed the measured ones by 13% in the median and were mostly too high, most of all in the magnets Fe and FeSn, at 1.7 and 2.6 times the measured."}, "notes": ["BoltzTraP2 interpolated the bands from 2275 irreducible k-points. The sums over the Fermi surface are at 300 K, without spin–orbit coupling. The plasma frequency is Drude's, unscreened. All electrons are taken to have one mean free path λ, which isn't calculated. Correlations that make electrons heavier are left out."], "structure": {"cell": {"a": 7.252, "c": 2.661}, "sites": [["Pd", "1a", 0, 0, 0], ["Cu", "2d", "1/3", "2/3", 0.5], ["Zn", "3f", 0.3669, 0, 0], ["Zn", "3g", 0.6901, 0, 0.5]], "relaxed_in": "r²SCAN", "starting_structure": "a calculated one from the Alexandria database"}, "values": {"plasma_frequency_eV": 7.39, "rms_fermi_velocity_1e5_m_per_s": 9.86, "resistivity_times_mean_free_path_1e-16_ohm_m2": 9.77, "lowest_plasma_frequency_eV": 6.39, "highest_plasma_frequency_eV": 7.84, "resistivity_times_mean_free_path_along_best_axis_1e-16_ohm_m2": 9.38, "resistivity_times_mean_free_path_along_worst_axis_1e-16_ohm_m2": 10.7}, "ground_state": {"method": "r²SCAN", "program": "dft", "energy_above_hull_meV_per_atom": 82, "magnetic_order": "none"}, "notes_on_the_results": {"notes": ["The plasma frequency is 7.84 eV in the ab plane and 6.39 along c, with a root mean square of 7.39. On their own k-mesh, these sums have 0.29 states per eV and atom at the Fermi level.", "The resistivity times λ is 9.38 × 10⁻¹⁶ Ω m² in the ab plane and 10.7 along c, with a harmonic mean of 9.77."]}, "run_times": {"this_property": ["r²SCAN single point with band energies, 2 runs (9 atoms, 540 k-points): 16 s (bands at 72 k-points) and 22 s (bands at 156 k-points) on 4 vCPUs (AMD EPYC).", "r²SCAN single point with band energies, 8 runs (9 atoms, 540 k-points): from 13 s (bands at 320 k-points) to 39 s (bands at 378 k-points) on 16 vCPUs, summing to 3.3 min.", "BoltzTraP2, band interpolation and Boltzmann transport, 5 runs (9 atoms): from 9 s (5 bands, 72 irreducible k-points) to 50 s (5 bands, 2,275 irreducible k-points) on 4 vCPUs (AMD EPYC), summing to 1.7 min.", "Together these used 62 vCPU-minutes."]}}